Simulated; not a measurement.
{"formula": "WCo5Pt6", "space_group": "Cmmm", "property": "electric field gradients and quadrupole couplings", "method": {"name": "r²SCAN", "program": "dft", "known_error": "These runs use the DFT code's usual PAW data, as the ground state did."}, "notes": ["The gradients are for atoms at rest. Vzz is the tensor's principal value of largest size. A coupling is the size of eQVzz/h, for the isotope's tabulated quadrupole moment Q (Stone, IAEA, INDC(NDS)-0833, 2021). A site's number counts its element's sites in the structure's order.", "Spin–orbit coupling is left out, which can move the gradients at and beside W and Pt. In our tests it moved some heavy elements' by next to nothing, and Bi's in Bi₂Se₃ by over half.", "The gradients are those of the magnetic state, whose order, uneven filling of the orbitals or slight distortion can give a site a gradient or an asymmetry that the structure's symmetry forbids. Where it makes a site's atoms differ, the largest is given. An NQR line leaves out the hyperfine field of that order, which would split it.", "The remaining notes are on the crystal's structure and ground state.", "r²SCAN puts the magnetic metals Cr, Fe and Co too low in energy beside many of their compounds, so one that has been made can seem unstable, most of all where that element is among its competing phases.", "r²SCAN can give a metal moments that are too large, or that the real one lacks, and can choose the wrong order."], "caution": "Some of these results are doubtful; see the notes after them.", "values": {"sites": {"W": {"Vzz_1e21_V_per_m2": -3.3, "asymmetry": 0.01}, "Co1": {"Vzz_1e21_V_per_m2": 5.16, "asymmetry": 0.93, "isotope": "59Co", "quadrupole_coupling_size_MHz": 52.4, "highest_NQR_line_MHz": 10.2}, "Co2": {"Vzz_1e21_V_per_m2": -2.0, "asymmetry": 0.44, "isotope": "59Co", "quadrupole_coupling_size_MHz": 20.3, "highest_NQR_line_MHz": 4.27}, "Co3": {"Vzz_1e21_V_per_m2": -2.0, "asymmetry": 0.59, "isotope": "59Co", "quadrupole_coupling_size_MHz": 20.3, "highest_NQR_line_MHz": 4.19}, "Pt1": {"Vzz_1e21_V_per_m2": 4.76, "asymmetry": 0.35, "Vzz_axis": "along c"}, "Pt2": {"Vzz_1e21_V_per_m2": 6.56, "asymmetry": 0.27, "Vzz_axis": "at 46° to its shortest bond (to Co)"}}}, "structure": {"cell": {"a": 3.814, "b": 11.551, "c": 7.462}, "sites": [["W", "2a", 0, 0, 0], ["Co", "2d", 0, 0, 0.5], ["Co", "4i", 0, 0.337, 0], ["Co", "4j", 0, 0.3335, 0.5], ["Pt", "4l", 0, 0.5, 0.2528], ["Pt", "8n", 0, 0.1678, 0.2485]], "relaxed_in": "r²SCAN", "starting_structure": "a calculated one from the Alexandria database"}, "ground_state": {"method": "r²SCAN", "program": "dft", "energy_above_hull_meV_per_atom": 27, "magnetic_order": "ferrimagnetic"}, "notes_on_the_results": {"notes": ["By Löwdin's projections in the DFT code, Pt1's d orbitals hold 8.94 electrons, and dxy + dx²−y² − (dxz + dyz)/2 − dz² is −0.02, with z along the axis of Vzz; Pt2's d orbitals hold 8.98 electrons, and dxy + dx²−y² − (dxz + dyz)/2 − dz² is −0.04, with z along the axis of Vzz. These counts move charge from anions to cations, so they compare only between sites with like neighbours, and to about 0.03 electron. A positive imbalance makes Vzz more positive, but uneven p orbitals, which aren't counted, often outweigh it.", "The gradient at Pt1 and Pt2 is what is left of large parts that cancel.", "At W, Co1, Co2 and Co3, a coarser mesh of k-points may change the gradient by up to a quarter, or by 0.04 × 10²¹ V/m² where it is small.", "We haven't compared a gradient at W, Pt1 and Pt2 with measurement, so the known error doesn't cover it.", "Where the asymmetry is near 1, Vzz's sign and axis say little."]}, "run_times": {"this_property": ["r²SCAN single point with electric field gradients (12 atoms, 1,152 k-points, spin-polarised): 2.9 min on 16 vCPUs (Intel Xeon).", "r²SCAN single point with electric field gradients on a coarser k-mesh as a check (12 atoms, 540 k-points, spin-polarised): 4.6 min on 4 vCPUs (Intel Xeon).", "r²SCAN single point (12 atoms, 540 k-points, spin-polarised): 1.8 min on 16 vCPUs (Intel Xeon).", "Together these used 93 vCPU-minutes."]}}